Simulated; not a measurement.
{"material": "amorphous Sc₂O₃ on SiGe", "family": "amorphous insulators on silicon, germanium and other cubic channels", "design": {"channel": "SiGe", "host": "Sc", "guest": null, "share": 0.5, "nitrogen": 0}, "what": "one periodic stack of amorphous Sc₂O₃ and SiGe(001), with two interfaces", "formula": "Sc50Ge44O91Si44", "method": "A stack is periodic, with two abrupt interfaces on SiGe(001), and has no native oxide, interlayer, hydrogen or fixed charge. The insulator has just enough extra anions to take the electrons of the faces' cut bonds. The channel is an unstrained, ordered cell of eight atoms, and not a random alloy. The insulator was melted and quenched between the faces by the learned potential PET-MAD, with every mass set to 25 u, under restraints that keep the channel whole, its back bonds free of anions, the anions apart and the film unpolarised. Then r²SCAN relaxed it for up to about eight steps at one k-point, with the channel's inner planes held, and lined up the two sides by the potentials at their atoms. The insulator's edges are medians over 6 cells of the glass alone, which PET-MAD quenched and r²SCAN relaxed. They are from PBE0 with 1/ε∞ of exact exchange, in one snapshot of PET-MAD's zero-point and 300 K vibrations. The channel's edges are HSE06's at r²SCAN's lattice, with the valence edge raised as spin–orbit coupling raises r²SCAN's. The code is our DFT code, but for the channel's lattice and spin–orbit shift and the glass's ε∞, which are VASP's.", "check_against_measurements": {"summary": "This method failed its check, against internal photoemission from one group on 12 channels and photoemission from seven groups on silicon. Between channels, a change in the insulator's conduction edge over the channel's valence edge was 0.68 eV off (root mean square), where 0.5 was allowed and predicting no change gives 0.70. A change of insulator was 0.69 eV off for electrons, against 0.64, and 0.87 for holes, against 0.92. Without silica, both were about twice as far off as predicting no change. Against internal photoemission, the conduction edges of insulators other than silica lay 0.5 eV too low on silicon, on average, and 0.5 eV too high on germanium. Barriers for holes were 0.7 eV too high on average, and Al₂O₃'s and HfO₂'s on silicon 0.9 to 2.3 eV too high. Nine of the alloy channels weren't compared, SiGe among them. The channel's gap, which the barrier for electrons subtracts, is unchecked, as are the density, the permittivity and the bonds.", "properties": {}}, "caveats": ["The potential feels no long-range field, and it sets where the ions near the interface end up, and so the interface's dipole. Melting eight pairs again in r²SCAN moved their mean barriers by up to 0.7 eV, and the standard errors leave that out.", "A stack has a gap if r²SCAN gives it over 0.3 eV at its one k-point. The others are averaged in, and the mean is unsound if they are the majority.", "By our own rule, a cell is partly crystallised if its cations' strongest Bragg peak is over half a perfect crystal's. Glassy ones have 0.15 to 0.4 of it, and some lie between.", "The hybrid's gaps of these glasses can miss those of real films by about 2 eV either way. Silica's is 9.9 eV against a measured 8.9 (Afanas'ev and Stesmans, 2000)."], "this_stack": {"electron_barrier_ev": 2.574, "hole_barrier_ev": 2.322, "r2scan_gap_at_one_k_point_ev": 0.065}, "mean_of_all_stacks": {"electron_barrier_ev": 1.944, "hole_barrier_ev": 2.953, "percent_with_a_gap": 90.0}, "partly_crystallised": false, "strongest_bragg_peak_of_the_cations": 0.19, "mean_atom_of_the_channel_faces": {"bonds_to_insulator_anions": 2.0, "bonds_to_insulator_cations": 0.0, "bonds_along_the_face": 0.0, "share_with_under_four_bonds": 0.062}, "largest_force_left_ev_angstrom": 0.122, "quench_ps": 13.8, "structure_from_learned_potential": {"lattice_angstrom": [[11.106, 0.0, 0.0], [0.0, 11.106, 0.0], [0.0, 0.0, 32.046]], "sites_fractional": [["Si", 0.9471, 0.0311, 0.474], ["Ge", 0.2612, 0.2918, 0.4388], ["Si", 0.0196, 0.5135, 0.4324], ["Ge", 0.2149, 0.7376, 0.4326], ["Si", 0.505, 0.0247, 0.4284], ["Ge", 0.7129, 0.2309, 0.4347], ["Si", 0.4914, 0.4905, 0.4282], ["Ge", 0.7697, 0.8015, 0.4425], ["Si", 0.1232, 0.383, 0.3882], ["Ge", 0.3633, 0.1348, 0.3904], ["Si", 0.0972, 0.8863, 0.3928], ["Ge", 0.3775, 0.6356, 0.3909], ["Si", 0.6209, 0.3753, 0.387], ["Ge", 0.8889, 0.1203, 0.4026], ["Si", 0.6273, 0.8897, 0.3902], ["Ge", 0.8762, 0.6377, 0.3964], ["Si", 0.0025, 0.245, 0.3505], ["Ge", 0.2393, 0.9948, 0.3487], ["Si", 0.0024, 0.7512, 0.3476], ["Ge", 0.252, 0.5067, 0.3461], ["Si", 0.4982, 0.2497, 0.3459], ["Ge", 0.7586, 0.0091, 0.3489], ["Si", 0.5082, 0.7552, 0.3478], ["Ge", 0.7517, 0.5064, 0.3488], ["Si", 0.1223, 0.125, 0.3032], ["Ge", 0.3778, 0.375, 0.3032], ["Si", 0.1223, 0.625, 0.3032], ["Ge", 0.3778, 0.875, 0.3032], ["Si", 0.6223, 0.125, 0.3032], ["Ge", 0.8778, 0.375, 0.3032], ["Si", 0.6223, 0.625, 0.3032], ["Ge", 0.8778, 0.875, 0.3032], ["Si", 0.0027, 0.0, 0.2599], ["Ge", 0.2472, 0.25, 0.2599], ["Si", 0.0027, 0.5, 0.2599], ["Ge", 0.2472, 0.75, 0.2599], ["Si", 0.5027, 0.0, 0.2599], ["Ge", 0.7472, 0.25, 0.2599], ["Si", 0.5027, 0.5, 0.2599], ["Ge", 0.7472, 0.75, 0.2599], ["Si", 0.1223, 0.375, 0.2166], ["Ge", 0.3778, 0.125, 0.2166], ["Si", 0.1223, 0.875, 0.2166], ["Ge", 0.3778, 0.625, 0.2166], ["Si", 0.6223, 0.375, 0.2166], ["Ge", 0.8778, 0.125, 0.2166], ["Si", 0.6223, 0.875, 0.2166], ["Ge", 0.8778, 0.625, 0.2166], ["Si", 0.0027, 0.25, 0.1733], ["Ge", 0.2472, 0.0, 0.1733], ["Si", 0.0027, 0.75, 0.1733], ["Ge", 0.2472, 0.5, 0.1733], ["Si", 0.5027, 0.25, 0.1733], ["Ge", 0.7472, 0.0, 0.1733], ["Si", 0.5027, 0.75, 0.1733], ["Ge", 0.7472, 0.5, 0.1733], ["Si", 0.1223, 0.125, 0.13], ["Ge", 0.3778, 0.375, 0.13], ["Si", 0.1223, 0.625, 0.13], ["Ge", 0.3778, 0.875, 0.13], ["Si", 0.6223, 0.125, 0.13], ["Ge", 0.8778, 0.375, 0.13], ["Si", 0.6223, 0.625, 0.13], ["Ge", 0.8778, 0.875, 0.13], ["Si", 0.0028, 0.0021, 0.0874], ["Ge", 0.2552, 0.2442, 0.085], ["Si", 0.0045, 0.5, 0.0857], ["Ge", 0.252, 0.7468, 0.0852], ["Si", 0.5063, 0.9995, 0.0855], ["Ge", 0.7468, 0.2508, 0.0835], ["Si", 0.5043, 0.5016, 0.0851], ["Ge", 0.7539, 0.7426, 0.088], ["Si", 0.1354, 0.3817, 0.0437], ["Ge", 0.3834, 0.1152, 0.0389], ["Si", 0.1182, 0.871, 0.0459], ["Ge", 0.3964, 0.6392, 0.0393], ["Si", 0.6229, 0.3805, 0.0396], ["Ge", 0.893, 0.1337, 0.0416], ["Si", 0.6417, 0.8782, 0.0465], ["Ge", 0.8702, 0.6125, 0.0422], ["Si", 0.0417, 0.2411, 1.0], ["Ge", 0.2266, 0.0001, 0.9976], ["Si", 0.9866, 0.7552, 0.004], ["Ge", 0.2808, 0.4926, 0.9973], ["Si", 0.4883, 0.2626, 0.9966], ["Ge", 0.7909, 0.977, 0.0004], ["Si", 0.548, 0.7539, 0.9979], ["Ge", 0.7407, 0.5063, 0.9879], ["O", 0.7442, 0.0208, 0.9502], ["Sc", 0.546, 0.9052, 0.5138], ["O", 0.9176, 0.6996, 0.7179], ["O", 0.4291, 0.9553, 0.4648], ["Sc", 0.4336, 0.1379, 0.8355], ["O", 0.5658, 0.8268, 0.7156], ["Sc", 0.8334, 0.068, 0.893], ["Sc", 0.7418, 0.8504, 0.601], ["Sc", 0.1227, 0.4721, 0.5172], ["O", 0.1291, 0.6012, 0.4505], ["O", 0.9746, 0.5255, 0.8694], ["O", 0.9828, 0.0017, 0.7726], ["O", 0.7293, 0.2993, 0.4832], ["O", 0.4009, 0.3819, 0.4454], ["Sc", 0.999, 0.6058, 0.7616], ["Sc", 0.4509, 0.8582, 0.8546], ["Sc", 0.9412, 0.3596, 0.6161], ["O", 0.8621, 0.2496, 0.8863], ["O", 0.8923, 0.4779, 0.7876], ["Sc", 0.171, 0.8456, 0.6287], ["O", 0.5524, 0.4523, 0.9113], ["O", 0.7923, 0.2992, 0.5802], ["O", 0.498, 0.3065, 0.8532], ["O", 0.7581, 0.7555, 0.6576], ["Sc", 0.7136, 0.8347, 0.8267], ["O", 0.4597, 0.6818, 0.888], ["Sc", 0.2296, 0.3471, 0.8374], ["Sc", 0.9779, 0.6618, 0.9099], ["Sc", 0.9261, 0.0786, 0.6633], ["O", 0.546, 0.8056, 0.8011], ["O", 0.7088, 0.9399, 0.769], ["Sc", 0.1253, 0.1189, 0.7782], ["Sc", 0.4172, 0.8852, 0.5975], ["O", 0.9242, 0.435, 0.6911], ["Sc", 0.0408, 0.8659, 0.7199], ["Sc", 0.8585, 0.362, 0.518], ["O", 0.2762, 0.5287, 0.9431], ["O", 0.0229, 0.0655, 0.9046], ["O", 0.8873, 0.115, 0.5103], ["O", 0.0525, 0.6795, 0.9682], ["O", 0.8725, 0.9417, 0.7052], ["O", 0.0155, 0.2626, 0.7544], ["O", 0.6769, 0.6273, 0.7215], ["Sc", 0.9864, 0.8729, 0.8222], ["O", 0.7848, 0.5186, 0.5295], ["Sc", 0.7796, 0.1093, 0.5618], ["O", 0.6396, 0.5164, 0.6501], ["O", 0.6214, 0.8756, 0.8825], ["O", 0.9815, 0.4365, 0.474], ["Sc", 0.6142, 0.6326, 0.5231], ["Sc", 0.4178, 0.4266, 0.5123], ["Sc", 0.0972, 0.3365, 0.7073], ["Sc", 0.0338, 0.8262, 0.5249], ["O", 0.9091, 0.8074, 0.5679], ["O", 0.2387, 0.937, 0.9486], ["Sc", 0.5254, 0.5211, 0.8499], ["O", 0.5234, 0.5019, 0.7865], ["O", 0.3079, 0.7372, 0.6044], ["Sc", 0.8271, 0.0695, 0.7566], ["O", 0.8942, 0.8583, 0.986], ["Sc", 0.5744, 0.7122, 0.6655], ["O", 0.0808, 0.9753, 0.6668], ["Sc", 0.8433, 0.3298, 0.7347], ["O", 0.0128, 0.4005, 0.5589], ["O", 0.8591, 0.7337, 0.8084], ["O", 0.7164, 0.411, 0.8443], ["O", 0.0266, 0.2439, 0.6519], ["O", 0.6697, 0.9722, 0.5524], ["O", 0.3359, 0.7191, 0.7639], ["Sc", 0.5507, 0.4609, 0.7044], ["O", 0.0675, 0.2749, 0.8386], ["O", 0.4183, 0.3523, 0.7062], ["O", 0.4401, 0.614, 0.6982], ["O", 0.0024, 0.3075, 0.9585], ["O", 0.2453, 0.2785, 0.8938], ["Sc", 0.2556, 0.0376, 0.6908], ["O", 0.4214, 0.0205, 0.8848], ["O", 0.0449, 0.8064, 0.8807], ["O", 0.6535, 0.1271, 0.8823], ["O", 0.3969, 0.9718, 0.8042], ["Sc", 0.0531, 0.2373, 0.9027], ["O", 0.6042, 0.113, 0.4514], ["O", 0.422, 0.0576, 0.7149], ["Sc", 0.6587, 0.3057, 0.8929], ["O", 0.0864, 0.7651, 0.7778], ["Sc", 0.1602, 0.9423, 0.8911], ["O", 0.8679, 0.5295, 0.6165], ["Sc", 0.3847, 0.3827, 0.9148], ["O", 0.0661, 0.6474, 0.5357], ["Sc", 0.2474, 0.8578, 0.7928], ["Sc", 0.6239, 0.3243, 0.7934], ["Sc", 0.2641, 0.6387, 0.7149], ["Sc", 0.5664, 0.0223, 0.9225], ["O", 0.6717, 0.7731, 0.4856], ["Sc", 0.2925, 0.6468, 0.8912], ["Sc", 0.5158, 0.6748, 0.7586], ["O", 0.1614, 0.7553, 0.6838], ["O", 0.5353, 0.2083, 0.9525], ["Sc", 0.8159, 0.5832, 0.6778], ["O", 0.3289, 0.4934, 0.8612], ["O", 0.7038, 0.6729, 0.577], ["O", 0.0846, 0.9998, 0.4893], ["O", 0.5426, 0.4722, 0.554], ["O", 0.2927, 0.2176, 0.8006], ["O", 0.6539, 0.6509, 0.8492], ["O", 0.5677, 0.8469, 0.6236], ["Sc", 0.7578, 0.8101, 0.7211], ["O", 0.8075, 0.6784, 0.9057], ["O", 0.3043, 0.9583, 0.637], ["Sc", 0.524, 0.9649, 0.7569], ["O", 0.5288, 0.539, 0.4744], ["O", 0.3815, 0.3613, 0.9829], ["O", 0.4707, 0.7529, 0.5369], ["O", 0.2913, 0.5295, 0.5327], ["O", 0.8258, 0.1722, 0.7048], ["O", 0.1386, 0.1357, 0.9896], ["O", 0.4031, 0.986, 0.5444], ["Sc", 0.2859, 0.7047, 0.5447], ["Sc", 0.3908, 0.2176, 0.7412], ["O", 0.2148, 0.1961, 0.7189], ["O", 0.8404, 0.9592, 0.8448], ["Sc", 0.8186, 0.5794, 0.8412], ["O", 0.1956, 0.9641, 0.7436], ["O", 0.2767, 0.8007, 0.8577], ["O", 0.8336, 0.028, 0.612], ["O", 0.1432, 0.5099, 0.7334], ["O", 0.5286, 0.8394, 0.9579], ["O", 0.1776, 0.8757, 0.557], ["O", 0.5341, 0.1648, 0.782], ["Sc", 0.6334, 0.7119, 0.9117], ["Sc", 0.6861, 0.4791, 0.5919], ["Sc", 0.8937, 0.6254, 0.5645], ["O", 0.6313, 0.6428, 0.9791], ["Sc", 0.899, 0.3316, 0.8286], ["O", 0.239, 0.7908, 0.4854], ["O", 0.145, 0.9865, 0.8287], ["O", 0.6702, 0.3658, 0.7356], ["Sc", 0.2662, 0.9648, 0.5059], ["O", 0.7926, 0.2312, 0.791], ["O", 0.2367, 0.3215, 0.4935], ["O", 0.8873, 0.8912, 0.4731]]}, "structure_after_r2scan": {"lattice_angstrom": [[11.106, 0.0, 0.0], [0.0, 11.106, 0.0], [0.0, 0.0, 32.046]], "sites_fractional": [["Si", 0.935, 0.0186, 0.4719], ["Ge", 0.2529, 0.2898, 0.4378], ["Si", 0.0122, 0.51, 0.4321], ["Ge", 0.2128, 0.7301, 0.4328], ["Si", 0.4993, 0.0211, 0.4277], ["Ge", 0.7081, 0.2275, 0.434], ["Si", 0.4845, 0.4843, 0.4275], ["Ge", 0.7559, 0.7936, 0.4405], ["Si", 0.1158, 0.3804, 0.3877], ["Ge", 0.359, 0.1344, 0.3907], ["Si", 0.1044, 0.8768, 0.3903], ["Ge", 0.3745, 0.6324, 0.3903], ["Si", 0.6186, 0.373, 0.3866], ["Ge", 0.8829, 0.1171, 0.4014], ["Si", 0.6207, 0.8866, 0.3892], ["Ge", 0.8673, 0.634, 0.3972], ["Si", 0.9987, 0.2425, 0.3497], ["Ge", 0.2393, 0.9955, 0.348], ["Si", 0.9961, 0.7467, 0.3479], ["Ge", 0.2484, 0.5027, 0.3461], ["Si", 0.4949, 0.248, 0.3459], ["Ge", 0.7549, 0.0056, 0.3485], ["Si", 0.5049, 0.7522, 0.3472], ["Ge", 0.7494, 0.5036, 0.3483], ["Si", 0.1223, 0.125, 0.3032], ["Ge", 0.3778, 0.375, 0.3032], ["Si", 0.1223, 0.625, 0.3032], ["Ge", 0.3778, 0.875, 0.3032], ["Si", 0.6223, 0.125, 0.3032], ["Ge", 0.8778, 0.375, 0.3032], ["Si", 0.6223, 0.625, 0.3032], ["Ge", 0.8778, 0.875, 0.3032], ["Si", 0.0027, 0.0, 0.2599], ["Ge", 0.2472, 0.25, 0.2599], ["Si", 0.0027, 0.5, 0.2599], ["Ge", 0.2472, 0.75, 0.2599], ["Si", 0.5027, 0.0, 0.2599], ["Ge", 0.7472, 0.25, 0.2599], ["Si", 0.5027, 0.5, 0.2599], ["Ge", 0.7472, 0.75, 0.2599], ["Si", 0.1223, 0.375, 0.2166], ["Ge", 0.3778, 0.125, 0.2166], ["Si", 0.1223, 0.875, 0.2166], ["Ge", 0.3778, 0.625, 0.2166], ["Si", 0.6223, 0.375, 0.2166], ["Ge", 0.8778, 0.125, 0.2166], ["Si", 0.6223, 0.875, 0.2166], ["Ge", 0.8778, 0.625, 0.2166], ["Si", 0.0027, 0.25, 0.1733], ["Ge", 0.2472, 0.0, 0.1733], ["Si", 0.0027, 0.75, 0.1733], ["Ge", 0.2472, 0.5, 0.1733], ["Si", 0.5027, 0.25, 0.1733], ["Ge", 0.7472, 0.0, 0.1733], ["Si", 0.5027, 0.75, 0.1733], ["Ge", 0.7472, 0.5, 0.1733], ["Si", 0.1223, 0.125, 0.13], ["Ge", 0.3778, 0.375, 0.13], ["Si", 0.1223, 0.625, 0.13], ["Ge", 0.3778, 0.875, 0.13], ["Si", 0.6223, 0.125, 0.13], ["Ge", 0.8778, 0.375, 0.13], ["Si", 0.6223, 0.625, 0.13], ["Ge", 0.8778, 0.875, 0.13], ["Si", 0.0013, 0.0018, 0.0869], ["Ge", 0.2534, 0.2447, 0.0849], ["Si", 0.0033, 0.4997, 0.0861], ["Ge", 0.2491, 0.749, 0.0851], ["Si", 0.5035, 0.0004, 0.0855], ["Ge", 0.7467, 0.2498, 0.084], ["Si", 0.5013, 0.5031, 0.085], ["Ge", 0.7506, 0.7456, 0.0885], ["Si", 0.1292, 0.3784, 0.0434], ["Ge", 0.378, 0.1127, 0.0378], ["Si", 0.1146, 0.8706, 0.0444], ["Ge", 0.3888, 0.6373, 0.0388], ["Si", 0.6161, 0.3741, 0.0405], ["Ge", 0.8875, 0.1305, 0.0406], ["Si", 0.6361, 0.8776, 0.0463], ["Ge", 0.8743, 0.62, 0.0432], ["Si", 0.0344, 0.2398, 0.9998], ["Ge", 0.2171, 0.0013, 0.9962], ["Si", 0.9832, 0.7584, 0.0013], ["Ge", 0.2736, 0.4877, 0.9986], ["Si", 0.4818, 0.2604, 0.9965], ["Ge", 0.7831, 0.9738, 0.0001], ["Si", 0.5392, 0.7526, 0.9993], ["Ge", 0.7306, 0.5143, 0.9958], ["O", 0.73, 0.0163, 0.9503], ["Sc", 0.5339, 0.8952, 0.5138], ["O", 0.8996, 0.6887, 0.7172], ["O", 0.4234, 0.9541, 0.4644], ["Sc", 0.4168, 0.1283, 0.8367], ["O", 0.547, 0.8185, 0.7166], ["Sc", 0.816, 0.06, 0.8926], ["Sc", 0.726, 0.8409, 0.6031], ["Sc", 0.1096, 0.4691, 0.5184], ["O", 0.1236, 0.5974, 0.4488], ["O", 0.9531, 0.5083, 0.8659], ["O", 0.9643, 0.9935, 0.7726], ["O", 0.725, 0.292, 0.4827], ["O", 0.3931, 0.3767, 0.4435], ["Sc", 0.9776, 0.5991, 0.7628], ["Sc", 0.4312, 0.85, 0.8561], ["Sc", 0.923, 0.3518, 0.6186], ["O", 0.8452, 0.2418, 0.8866], ["O", 0.8688, 0.4676, 0.7855], ["Sc", 0.1555, 0.8417, 0.6292], ["O", 0.5373, 0.4464, 0.9108], ["O", 0.7814, 0.2898, 0.5792], ["O", 0.4806, 0.2988, 0.8528], ["O", 0.739, 0.7454, 0.6582], ["Sc", 0.694, 0.8259, 0.8267], ["O", 0.4428, 0.6741, 0.8885], ["Sc", 0.2139, 0.337, 0.8394], ["Sc", 0.9593, 0.644, 0.9082], ["Sc", 0.9085, 0.0692, 0.6645], ["O", 0.5255, 0.7999, 0.8019], ["O", 0.6899, 0.9307, 0.7693], ["Sc", 0.106, 0.1116, 0.7802], ["Sc", 0.4033, 0.8896, 0.5999], ["O", 0.9032, 0.4209, 0.6887], ["Sc", 0.0228, 0.8578, 0.7204], ["Sc", 0.8472, 0.3595, 0.5194], ["O", 0.2647, 0.521, 0.9441], ["O", 0.0025, 0.0544, 0.9049], ["O", 0.8735, 0.0946, 0.5093], ["O", 0.0405, 0.6798, 0.9643], ["O", 0.8544, 0.9313, 0.7057], ["O", 0.9978, 0.2558, 0.7556], ["O", 0.6574, 0.6189, 0.7222], ["Sc", 0.9657, 0.863, 0.8218], ["O", 0.7724, 0.5153, 0.528], ["Sc", 0.7674, 0.0985, 0.562], ["O", 0.6174, 0.509, 0.6512], ["O", 0.6049, 0.8648, 0.883], ["O", 0.9747, 0.4329, 0.4736], ["Sc", 0.6067, 0.6233, 0.5224], ["Sc", 0.4054, 0.4218, 0.5116], ["Sc", 0.0785, 0.328, 0.7082], ["Sc", 0.0163, 0.8168, 0.5251], ["O", 0.895, 0.7985, 0.5689], ["O", 0.2233, 0.9326, 0.9477], ["Sc", 0.5064, 0.509, 0.8494], ["O", 0.5052, 0.4928, 0.785], ["O", 0.2972, 0.7395, 0.6044], ["Sc", 0.808, 0.0619, 0.7581], ["O", 0.8865, 0.8578, 0.9841], ["Sc", 0.5534, 0.7043, 0.6671], ["O", 0.0631, 0.9662, 0.6672], ["Sc", 0.8253, 0.3227, 0.7359], ["O", 0.9976, 0.4012, 0.5603], ["O", 0.8375, 0.7232, 0.8061], ["O", 0.6968, 0.4025, 0.844], ["O", 0.0101, 0.2331, 0.6519], ["O", 0.6542, 0.9643, 0.5527], ["O", 0.3157, 0.7112, 0.7652], ["Sc", 0.53, 0.4537, 0.7078], ["O", 0.0521, 0.2627, 0.8393], ["O", 0.3959, 0.3467, 0.7081], ["O", 0.4196, 0.6082, 0.6993], ["O", 0.9881, 0.305, 0.9585], ["O", 0.2296, 0.2705, 0.8954], ["Sc", 0.2358, 0.0316, 0.6925], ["O", 0.408, 0.0117, 0.8859], ["O", 0.0216, 0.7904, 0.8792], ["O", 0.636, 0.1175, 0.8815], ["O", 0.3755, 0.9637, 0.8056], ["Sc", 0.0365, 0.2263, 0.904], ["O", 0.6012, 0.1095, 0.4487], ["O", 0.4018, 0.0498, 0.7161], ["Sc", 0.6407, 0.2949, 0.8934], ["O", 0.0671, 0.757, 0.7774], ["Sc", 0.1353, 0.9276, 0.892], ["O", 0.8455, 0.5209, 0.6169], ["Sc", 0.3698, 0.3747, 0.9166], ["O", 0.0464, 0.6402, 0.5334], ["Sc", 0.2277, 0.8495, 0.7943], ["Sc", 0.6085, 0.3106, 0.7941], ["Sc", 0.2441, 0.63, 0.7163], ["Sc", 0.5528, 0.0107, 0.9228], ["O", 0.6608, 0.7658, 0.4841], ["Sc", 0.277, 0.6381, 0.8927], ["Sc", 0.4947, 0.6687, 0.7598], ["O", 0.1476, 0.7489, 0.6832], ["O", 0.5253, 0.2095, 0.9512], ["Sc", 0.7958, 0.5744, 0.6789], ["O", 0.3116, 0.4854, 0.8617], ["O", 0.6892, 0.6647, 0.577], ["O", 0.0733, 0.9886, 0.4857], ["O", 0.5301, 0.4643, 0.5528], ["O", 0.2753, 0.2077, 0.802], ["O", 0.6326, 0.6424, 0.848], ["O", 0.5522, 0.8386, 0.6242], ["Sc", 0.7395, 0.8005, 0.7226], ["O", 0.7891, 0.6599, 0.9039], ["O", 0.2844, 0.9612, 0.6366], ["Sc", 0.5043, 0.9577, 0.7585], ["O", 0.5195, 0.5322, 0.4736], ["O", 0.3739, 0.358, 0.9839], ["O", 0.4627, 0.7412, 0.5355], ["O", 0.2789, 0.5267, 0.5316], ["O", 0.811, 0.1633, 0.7058], ["O", 0.1317, 0.1373, 0.9859], ["O", 0.3885, 0.9746, 0.544], ["Sc", 0.2836, 0.702, 0.5448], ["Sc", 0.3711, 0.2099, 0.7427], ["O", 0.1953, 0.1886, 0.7204], ["O", 0.821, 0.9494, 0.8445], ["Sc", 0.7945, 0.5685, 0.8398], ["O", 0.1762, 0.9552, 0.7448], ["O", 0.2568, 0.7915, 0.8593], ["O", 0.8173, 0.0179, 0.6125], ["O", 0.1195, 0.5031, 0.7331], ["O", 0.5154, 0.8326, 0.9583], ["O", 0.1624, 0.8682, 0.555], ["O", 0.5167, 0.1523, 0.7828], ["Sc", 0.6151, 0.7, 0.9116], ["Sc", 0.6677, 0.4744, 0.594], ["Sc", 0.879, 0.6164, 0.5655], ["O", 0.6259, 0.6417, 0.9806], ["Sc", 0.8855, 0.3271, 0.83], ["O", 0.2371, 0.7838, 0.4847], ["O", 0.1232, 0.976, 0.8299], ["O", 0.6504, 0.3513, 0.7355], ["Sc", 0.2516, 0.9575, 0.5059], ["O", 0.7768, 0.2234, 0.7918], ["O", 0.2296, 0.3157, 0.4926], ["O", 0.8785, 0.8781, 0.4686]]}, "definitions": "The barrier for holes is the channel's valence edge less the insulator's, and that for electrons is the insulator's conduction edge less the channel's. By our own rule, the glass's valence edge passes over one filled level for every 20 anions, which in oxides usually puts it 0.2 to 0.7 eV under the highest, and with nitrogen can put it further. Its conduction edge passes over up to as many empty levels that are spread over fewer than ten atoms.", "run_times": ["r²SCAN and HSE06 on the channel's crystal in our DFT code (8 atoms): 40 s on 16 vCPUs (AMD EPYC).", "melt, quench and vibrations of the glass with PET-MAD, 6 runs (105 atoms): 959 to 2,937 s each on 4 vCPUs (AMD EPYC, Intel Xeon).", "r²SCAN relaxation of the glass in our DFT code, 6 runs (105 atoms): 75 to 466 s each on 16 vCPUs (AMD EPYC, Intel Xeon).", "levels of the glass in our DFT code, once with HSE06 and twice with dielectric-dependent PBE0, 6 runs (105 atoms): 253 to 497 s each on 16 vCPUs (AMD EPYC).", "melt and quench of the insulator on the channel with PET-MAD, 10 runs (229 atoms): 610 to 1,362 s each on 16 vCPUs (AMD EPYC, Intel Xeon).", "r²SCAN relaxation of the stack in our DFT code, 10 runs (229 atoms): 195 to 388 s each on 16 vCPUs (AMD EPYC, Intel Xeon)."]}